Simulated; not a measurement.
{"formula": "Ra2EuUO6", "space_group": "P2_1/c", "property": "Mössbauer parameters", "of": {"nucleus": "151Eu"}, "method": {"name": "r²SCAN", "program": "dft", "known_error": "In our tests its isomer shifts missed 26 measured ones by 1.3 mm/s on average, of a range of 14."}, "notes": ["The parameters are for atoms at rest. Velocities are for the γ ray of 21.54 keV. The coupling is eQVzz, for the ground level's tabulated quadrupole moment Q of +903 mb (Stone, IAEA, INDC(NDS)-0833, 2021).", "The isomer shift is against EuF₃, from the density at the nucleus by a straight line that is fitted to the measured shifts of 26 sites. It spreads the shifts of Eu(II) about half as widely again as they are measured. For Eu(III) it has held only in oxides and a fluoride. Beside Cl and Br, r²SCAN left that ion partly divalent, and its shift 4 mm/s too low. We haven't compared this nucleus's calculated couplings with measured ones.", "Spin–orbit coupling is left out, which can move the gradients at and beside Eu and U. In our tests it moved some heavy elements' by next to nothing, and Bi's in Bi₂Se₃ by over half.", "The gradients are those of the magnetic state, whose order, uneven filling of the orbitals or slight distortion can give a site a gradient or an asymmetry that the structure's symmetry forbids.", "In a metal, Eu that is really trivalent or of intermediate valence can come out too nearly divalent, with a shift that is several mm/s too low.", "The remaining notes are on the crystal's structure and ground state.", "The crystal's structure is within 0.1 Å of space group C2/m.", "Nearly all the compounds of Ra from which the hull is built are copies of like elements' compounds, so a missing competing phase is likelier than usual.", "r²SCAN can make the volume of a compound of divalent Eu 5% too small. It also binds trivalent Eu too weakly, by about 0.6 eV for each Eu atom beyond its usual error, in our test against measurement.", "A partly filled 5f shell has several states in r²SCAN, and a calculation can end in one that is up to 0.1 eV per atom above the lowest, with another gap and another ranking of the magnetic orders.", "The ground state's moments on uranium are the spins alone, without the orbital moments that spin–orbit coupling brings. The real moments on uranium, and their order, may be quite different, or they may vanish.", "r²SCAN can give a metal moments that are too large, or that the real one lacks, and can choose the wrong order."], "caution": "The crystal's structure or ground state is in some doubt; see the notes after the results.", "structure": {"cell": {"a": 6.332, "b": 6.268, "c": 10.877, "beta": 125.44}, "sites": [["Ra", "4e", 0.2546, 0.0039, 0.7506], ["Eu", "2a", 0, 0, 0], ["U", "2d", 0.5, 0, 0.5], ["O", "4e", 0.2033, 0.0047, 0.2635], ["O", "4e", 0.2909, 0.7338, 0.0315], ["O", "4e", 0.3026, 0.2563, 0.0339]], "relaxed_in": "r²SCAN", "starting_structure": "a guess, made by putting other elements into another crystal's structure, with its cell estimated from like compounds, by learned potentials and a fit to DFT's volumes"}, "values": {"sites": {"Eu": {"isomer_shift_mm_per_s": -2.6, "quadrupole_coupling_mm_per_s": null}}}, "ground_state": {"method": "r²SCAN", "program": "dft", "energy_above_hull_meV_per_atom": 0, "magnetic_order": "ferromagnetic", "kind_of_order_is_decided_in_this_method": false}, "notes_on_the_results": {"notes": ["At Eu the calculation gives a quadrupole coupling eQVzz of +2.79 mm/s, from Vzz = +2.22 at 40° to its shortest bond (to O) and η = 0.96, with Vzz in 10²¹ V/m².", "No quadrupole coupling is given as a value, since the f shell isn't half full, and this calculation can't be relied on for which of its orbitals are filled.", "No hyperfine field is given, since in our tests at Eu and Gd its contact part was 3 to 8 times the whole measured field.", "The remaining notes are on the crystal's structure and ground state.", "One compound that might be among its lowest competing phases, Ra₁₇U₁₁O₄₂ (structure by analogy, space group P-1, with 70 atoms in its primitive cell), went uncalculated, so the energy above the hull may be too low.", "Its Eu has a moment of about 6 μB, which marks it as trivalent, or nearly so. The real trivalent ion has no moment in its ground state, since its orbital moment, which is left out here, cancels its spin. r²SCAN also puts its one empty majority-spin 4f level at or just above the Fermi level, which closes any real gap or makes it far too narrow.", "The magnetic order is undecided, since the lowest states are too close to rank with confidence.", "r²SCAN puts europium's filled 4f states too high, which often closes a gap, and then makes its magnetic order unreliable. In that functional the crystal's electrons nearly fill whole bands, so the real one may well be a semiconductor. r²SCAN puts the filled 5f levels of uranium too high and the empty ones too low, which can close a gap, and then makes its magnetic order unreliable. Such salts are usually insulators, so the real crystal may well have a gap."]}, "run_times": {"this_property": ["r²SCAN single point with electric field gradients, 2 runs (20 atoms, spin-polarised): 9.7 min (240 k-points) and 28 min (490 k-points) on 32 vCPUs (Intel Xeon)."]}}